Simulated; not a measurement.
{"formula": "MgGeO3", "space_group": "Cmcm", "property": "spin–orbit splittings at the band edges", "method": {"name": "r²SCAN with spin–orbit coupling", "program": "dft", "known_error": "In our tests on 11 semiconductors with no atom heavier than tellurium, r²SCAN's split-off energies were typically 5% under the measured ones (in Carrier and Wei, arXiv:cond-mat/0403409), while its gaps are usually too narrow, and its spin splittings have had only one test against measurement (Sakano et al., arXiv:1205.3005)."}, "notes": ["The bands, and so the gap, were made self-consistent with spin–orbit coupling, with no atom moved.", "The crystal has an inversion, which with time reversal keeps every level twofold, so no band's spins are split.", "Coordinates of k are in the reciprocal axes of the conventional cell.", "The remaining notes are on the crystal's structure and ground state.", "The gap in r²SCAN is typically 20 to 30% too narrow, by our tests."], "caution": "The crystal's structure or ground state is in some doubt; see the notes after the results.", "structure": {"cell": {"a": 2.809, "b": 9.342, "c": 6.931}, "sites": [["Mg", "4c", 0, 0.26, 0.25], ["Ge", "4a", 0, 0, 0], ["O", "4c", 0, 0.9169, 0.25], ["O", "8f", 0, 0.3691, 0.5599]], "relaxed_in": "r²SCAN", "starting_structure": "a calculated one from the Materials Project"}, "values": {"r²SCAN_gap_without_the_coupling_eV": 3.68, "r²SCAN_gap_with_the_coupling_eV": 3.68, "valence_top_at": "near k = (0.08, 0, 0)", "conduction_bottom_at": "Γ", "valence_spin_splitting_meV": 0, "valence_spin_splitting_coefficient_α_eV_Å": 0, "conduction_spin_splitting_meV": 0, "conduction_spin_splitting_coefficient_α_eV_Å": 0}, "measured": ["Measured on MgGeO3 (Pbca): optical gap 5.68 eV (polycrystal, 295 K, diffuse reflectance)."], "ground_state": {"method": "r²SCAN", "program": "dft", "energy_above_hull_meV_per_atom": 140, "magnetic_order": "none"}, "notes_on_the_results": {"notes": ["Without the coupling, neither edge is a threefold level that lies clear of the other bands, so no split-off energy is given.", "The remaining notes are on the crystal's structure and ground state.", "The crystal lies 140 meV per atom above another structure of this formula, a measured one (COD 9000963) in space group C2/c."]}, "run_times": {"this_property": ["r²SCAN+SOC single point with band energies (10 atoms, 120 k-points, with a search for the band edges over many further k-points): 27 s on 16 vCPUs (AMD EPYC)."]}}